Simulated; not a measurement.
{"formula": "CsNaPuCl6", "space_group": "P-31c", "property": "Bader charges", "method": {"name": "r²SCAN+U (U = 1 eV on Pu), with Bader's analysis of the density", "program": "our DFT code", "known_error": "In our tests on over 100 crystals, our DFT code's and VASP's mean charges of an element differed by 0.01 e in the median, and by about 0.3 e at most, in perchlorates, where our DFT code's match a calculation with all the electrons."}, "notes": ["A Bader charge is not an oxidation state: in a salt it's usually smaller, and in an alloy it also counts how the atoms share the space.", "Our own script averages the atoms' charges, and gives any maximum of the density on a bond between two like atoms of a non-metal or metalloid to those atoms.", "The values leave out spin–orbit coupling.", "The remaining notes are on the crystal's structure and ground state.", "An order of f orbitals can distort a crystal far more here than it really does.", "r²SCAN+U can choose the wrong magnetic order, or give one to a crystal that really has none."], "caution": "The crystal's structure or ground state is in some doubt; see the notes after the results.", "structure": {"cell": {"a": 7.113, "c": 15.219}, "sites": [["Cs", "2b", 0, 0, 0], ["Na", "2c", "1/3", "2/3", 0.25], ["Pu", "2d", "2/3", "1/3", 0.25], ["Cl", "12i", 0.0199, 0.3783, 0.6521]], "relaxed_in": "r²SCAN+U (U = 1 eV on Pu)", "starting_structure": "a calculated one from the Alexandria database"}, "values": {"mean_charges_e": {"Cs": 0.91, "Na": 0.89, "Pu": 2.31, "Cl": -0.69}, "mean_basin_volumes_Å3": {"Cs": 39.9, "Na": 9.3, "Pu": 18.1, "Cl": 36.4}}, "ground_state": {"method": "r²SCAN+U", "program": "our DFT code", "energy_above_hull_meV_per_atom": 18, "magnetic_order": "ferromagnetic", "kind_of_order_is_decided_in_this_method": false}, "notes_on_the_results": {"notes": ["The basins leave out 14% of the cell, where the density is under 0.001 electrons per bohr³.", "The remaining notes are on the crystal's structure and ground state.", "The ground state's moments on plutonium are the spins alone, without the orbital moments that spin–orbit coupling brings. The real moments on plutonium, and their order, may be quite different, or they may vanish.", "The magnetic order is undecided, since the lowest states are too close to rank with confidence. The spins lie 7.1 Å or more apart and hardly couple, so they would be paramagnetic at all but the lowest temperatures.", "An order of the f orbitals strains the crystal by up to 1.6% and shifts atoms by up to 0.06 Å, which is averaged out in the structure that is given."]}, "run_times": {"this_property": ["Our DFT code, r²SCAN+U single point with Bader charges (18 atoms, 60 k-points, spin-polarised): 3.1 min on 16 vCPUs (Intel Xeon)."]}}